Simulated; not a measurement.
{"formula": "BiMg2FeO6", "space_group": "R3", "property": "altermagnetism and spin splitting", "method": {"name": "r²SCAN+U (U = 2.5 eV on Fe)", "program": "dft", "known_error": "Its classing of a given order agreed with a second analysis for all 137 antiferromagnets in our tests, so it is as sure as the calculated order and structure."}, "notes": ["The values leave out spin–orbit coupling.", "The remaining notes are on the crystal's structure and ground state.", "In our tests on oxides, the gap in r²SCAN with a U missed measured ones by 0.5 eV on average, and was about as often too wide as too narrow.", "r²SCAN+U can choose the wrong magnetic order, or give one to a crystal that really has none."], "values": {"is_altermagnet": false, "largest_spin_moment_within_a_sphere_μB": 3.97}, "structure": {"cell": {"a": 5.235, "c": 14.054}, "sites": [["Bi", "3a", 0, 0, 0], ["Mg", "3a", 0, 0, 0.2082], ["Mg", "3a", 0, 0, 0.7088], ["Fe", "3a", 0, 0, 0.4973], ["O", "9b", 0.0091, 0.6986, 0.1042], ["O", "9b", 0.0391, 0.3707, 0.2687]], "relaxed_in": "r²SCAN+U (U = 2.5 eV on Fe)", "starting_structure": "a calculated one from the Alexandria database"}, "ground_state": {"method": "r²SCAN+U", "program": "dft", "energy_above_hull_meV_per_atom": 21, "magnetic_order": "antiferromagnetic"}, "notes_on_the_results": {"notes": ["In the calculated order, spins are opposed in 2/3 of the Fe–Fe pairs at 5.24 Å and in 2/3 at 5.58 Å. The real crystal's pattern can be another.", "It isn't an altermagnet, since a translation takes one spin's atoms to the other's, which makes the two spins' bands the same at every k-point. None of the orders that were searched is one."]}}